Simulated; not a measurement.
{"material": "amorphous La₀.₅Ta₀.₅O₁.₇₁N₀.₁₉ on InAs", "family": "amorphous insulators on silicon, germanium and other cubic channels", "design": {"channel": "InAs", "host": "La", "guest": "Ta", "share": 0.5, "nitrogen": 0.1}, "what": "one periodic stack of amorphous La₀.₅Ta₀.₅O₁.₇₁N₀.₁₉ and InAs(001), with two interfaces", "formula": "In48La24Ta24As40N10O93", "method": "A stack is periodic, with two abrupt interfaces on InAs(001), and has no native oxide, interlayer, hydrogen or fixed charge. Both of the channel's faces end in In. The insulator has just enough extra anions to take the electrons of the faces' cut bonds. The insulator was melted and quenched between the faces by the learned potential PET-MAD, with every mass set to 25 u, under restraints that keep the channel whole, its back bonds free of anions, the anions apart and the film unpolarised. Then r²SCAN relaxed it for up to about eight steps at one k-point, with the channel's inner planes held, and lined up the two sides by the potentials at their atoms. The insulator's edges are medians over 6 cells of the glass alone, which PET-MAD quenched and r²SCAN relaxed. They are from PBE0 with 1/ε∞ of exact exchange, in one snapshot of PET-MAD's zero-point and 300 K vibrations. The channel's edges are HSE06's at r²SCAN's lattice, with the valence edge raised as spin–orbit coupling raises r²SCAN's. The code is our DFT code, but for the channel's lattice and spin–orbit shift and the glass's ε∞, which are VASP's.", "check_against_measurements": {"summary": "This method failed its check, against internal photoemission from one group on 12 channels and photoemission from seven groups on silicon. Between channels, a change in the insulator's conduction edge over the channel's valence edge was 0.68 eV off (root mean square), where 0.5 was allowed and predicting no change gives 0.70. A change of insulator was 0.69 eV off for electrons, against 0.64, and 0.87 for holes, against 0.92. Without silica, both were about twice as far off as predicting no change. Against internal photoemission, the conduction edges of insulators other than silica lay 0.5 eV too low on silicon, on average, and 0.5 eV too high on germanium. Barriers for holes were 0.7 eV too high on average, and Al₂O₃'s and HfO₂'s on silicon 0.9 to 2.3 eV too high. Nine of the alloy channels weren't compared, SiGe among them. The channel's gap, which the barrier for electrons subtracts, is unchecked, as are the density, the permittivity and the bonds.", "properties": {}}, "caveats": ["The potential feels no long-range field, and it sets where the ions near the interface end up, and so the interface's dipole. Melting eight pairs again in r²SCAN moved their mean barriers by up to 0.7 eV, and the standard errors leave that out.", "A stack has a gap if r²SCAN gives it over 0.3 eV at its one k-point. The others are averaged in, and the mean is unsound if they are the majority.", "By our own rule, a cell is partly crystallised if its cations' strongest Bragg peak is over half a perfect crystal's. Glassy ones have 0.15 to 0.4 of it, and some lie between.", "The hybrid's gaps of these glasses can miss those of real films by about 2 eV either way. Silica's is 9.9 eV against a measured 8.9 (Afanas'ev and Stesmans, 2000)."], "this_stack": {"electron_barrier_ev": 3.356, "hole_barrier_ev": 1.339, "r2scan_gap_at_one_k_point_ev": 1.334}, "mean_of_all_stacks": {"electron_barrier_ev": 3.13, "hole_barrier_ev": 1.565, "percent_with_a_gap": 100.0}, "partly_crystallised": false, "strongest_bragg_peak_of_the_cations": 0.196, "mean_atom_of_the_channel_faces": {"bonds_to_insulator_anions": 2.25, "bonds_to_insulator_cations": 0.062, "bonds_along_the_face": 0.0, "share_with_under_four_bonds": 0.0}, "largest_force_left_ev_angstrom": 0.841, "quench_ps": 13.8, "structure_from_learned_potential": {"lattice_angstrom": [[12.219, 0.0, 0.0], [0.0, 12.219, 0.0], [0.0, 0.0, 33.974]], "sites_fractional": [["In", 0.9844, 0.0007, 0.4535], ["In", 0.21, 0.2227, 0.4498], ["In", 0.0044, 0.4827, 0.4448], ["In", 0.2089, 0.73, 0.4437], ["In", 0.519, 0.9931, 0.4517], ["In", 0.719, 0.2151, 0.4491], ["In", 0.4901, 0.5077, 0.4368], ["In", 0.8027, 0.7801, 0.4463], ["As", 0.135, 0.3699, 0.4003], ["As", 0.3704, 0.1139, 0.4115], ["As", 0.1128, 0.8837, 0.4047], ["As", 0.3645, 0.6415, 0.3997], ["As", 0.6206, 0.366, 0.4055], ["As", 0.8713, 0.1261, 0.4041], ["As", 0.6405, 0.8732, 0.4042], ["As", 0.8738, 0.6133, 0.4055], ["In", 0.998, 0.2488, 0.3586], ["In", 0.2501, 0.9979, 0.3603], ["In", 0.9973, 0.747, 0.3594], ["In", 0.2533, 0.5023, 0.3567], ["In", 0.4901, 0.2417, 0.3609], ["In", 0.7523, 0.0023, 0.3577], ["In", 0.5069, 0.7581, 0.3584], ["In", 0.7449, 0.4943, 0.3593], ["As", 0.125, 0.125, 0.3147], ["As", 0.375, 0.375, 0.3147], ["As", 0.125, 0.625, 0.3147], ["As", 0.375, 0.875, 0.3147], ["As", 0.625, 0.125, 0.3147], ["As", 0.875, 0.375, 0.3147], ["As", 0.625, 0.625, 0.3147], ["As", 0.875, 0.875, 0.3147], ["In", 0.0, 0.0, 0.2697], ["In", 0.25, 0.25, 0.2697], ["In", 0.0, 0.5, 0.2697], ["In", 0.25, 0.75, 0.2697], ["In", 0.5, 0.0, 0.2697], ["In", 0.75, 0.25, 0.2697], ["In", 0.5, 0.5, 0.2697], ["In", 0.75, 0.75, 0.2697], ["As", 0.125, 0.375, 0.2248], ["As", 0.375, 0.125, 0.2248], ["As", 0.125, 0.875, 0.2248], ["As", 0.375, 0.625, 0.2248], ["As", 0.625, 0.375, 0.2248], ["As", 0.875, 0.125, 0.2248], ["As", 0.625, 0.875, 0.2248], ["As", 0.875, 0.625, 0.2248], ["In", 0.0, 0.25, 0.1798], ["In", 0.25, 0.0, 0.1798], ["In", 0.0, 0.75, 0.1798], ["In", 0.25, 0.5, 0.1798], ["In", 0.5, 0.25, 0.1798], ["In", 0.75, 0.0, 0.1798], ["In", 0.5, 0.75, 0.1798], ["In", 0.75, 0.5, 0.1798], ["As", 0.125, 0.125, 0.1349], ["As", 0.375, 0.375, 0.1349], ["As", 0.125, 0.625, 0.1349], ["As", 0.375, 0.875, 0.1349], ["As", 0.625, 0.125, 0.1349], ["As", 0.875, 0.375, 0.1349], ["As", 0.625, 0.625, 0.1349], ["As", 0.875, 0.875, 0.1349], ["In", 0.9906, 0.0063, 0.0889], ["In", 0.2481, 0.2521, 0.0915], ["In", 0.9933, 0.5078, 0.0896], ["In", 0.2423, 0.7546, 0.0908], ["In", 0.4926, 0.0079, 0.0927], ["In", 0.7501, 0.2524, 0.0886], ["In", 0.4952, 0.51, 0.0916], ["In", 0.7562, 0.742, 0.0881], ["As", 0.1255, 0.3804, 0.0467], ["As", 0.3743, 0.1322, 0.0462], ["As", 0.1116, 0.8731, 0.0449], ["As", 0.3711, 0.6343, 0.0446], ["As", 0.6173, 0.3844, 0.0479], ["As", 0.8714, 0.1295, 0.0396], ["As", 0.6163, 0.8811, 0.0483], ["As", 0.8622, 0.6057, 0.0385], ["In", 0.0165, 0.2535, 0.9974], ["In", 0.2346, 0.0135, 0.0075], ["In", 0.9812, 0.75, 0.0014], ["In", 0.282, 0.4701, 0.0048], ["In", 0.4918, 0.268, 0.002], ["In", 0.6947, 0.035, 0.0047], ["In", 0.4623, 0.7991, 0.0052], ["In", 0.732, 0.4529, 0.9882], ["O", 0.463, 0.1444, 0.7137], ["La", 0.6909, 0.3879, 0.757], ["O", 0.3232, 0.3211, 0.811], ["O", 0.7077, 0.7362, 0.6877], ["O", 0.0185, 0.4309, 0.8043], ["O", 0.5279, 0.1862, 0.628], ["N", 0.5078, 0.1201, 0.8231], ["O", 0.2069, 0.4688, 0.7496], ["O", 0.2276, 0.6584, 0.698], ["O", 0.9236, 0.7152, 0.7258], ["Ta", 0.4522, 0.2893, 0.5935], ["La", 0.2073, 0.4986, 0.8254], ["Ta", 0.9381, 0.8489, 0.7507], ["O", 0.8411, 0.0494, 0.5867], ["Ta", 0.8102, 0.9102, 0.9311], ["O", 0.3428, 0.6469, 0.8127], ["Ta", 0.7571, 0.5879, 0.6804], ["Ta", 0.5662, 0.8577, 0.5892], ["Ta", 0.8103, 0.1106, 0.7339], ["O", 0.9352, 0.1303, 0.6555], ["O", 0.5513, 0.3454, 0.8139], ["O", 0.8763, 0.3584, 0.9742], ["O", 0.8938, 0.8677, 0.8826], ["Ta", 0.5837, 0.7347, 0.7307], ["La", 0.0193, 0.5039, 0.6194], ["O", 0.669, 0.3735, 0.9377], ["O", 0.3151, 0.2285, 0.5895], ["O", 0.111, 0.6572, 0.7945], ["O", 0.6923, 0.2144, 0.8703], ["O", 0.3744, 0.4427, 0.6992], ["O", 0.4698, 0.3424, 0.888], ["O", 0.0853, 0.3429, 0.9474], ["O", 0.6234, 0.1789, 0.9827], ["Ta", 0.5195, 0.4995, 0.6765], ["O", 0.7948, 0.249, 0.5032], ["O", 0.8227, 0.5015, 0.7209], ["La", 0.2048, 0.2233, 0.9213], ["O", 0.2934, 0.5622, 0.9498], ["O", 0.681, 0.6041, 0.9611], ["O", 0.5782, 0.8876, 0.7236], ["Ta", 0.1072, 0.8553, 0.6117], ["Ta", 0.9496, 0.2172, 0.5069], ["O", 0.9587, 0.8522, 0.6242], ["O", 0.8149, 0.2707, 0.7261], ["O", 0.9077, 0.0429, 0.9232], ["N", 0.2208, 0.5462, 0.5407], ["Ta", 0.3437, 0.8694, 0.5234], ["O", 0.4044, 0.4236, 0.5559], ["O", 0.0879, 0.6225, 0.4715], ["O", 0.0442, 0.5442, 0.8718], ["Ta", 0.3672, 0.7657, 0.8488], ["O", 0.3825, 0.8358, 0.5749], ["O", 0.5496, 0.7141, 0.558], ["Ta", 0.4386, 0.2593, 0.8406], ["Ta", 0.9729, 0.0218, 0.8713], ["N", 0.3729, 0.3538, 0.9672], ["La", 0.9924, 0.4934, 0.9376], ["Ta", 0.2972, 0.4249, 0.5182], ["O", 0.2972, 0.0097, 0.5163], ["Ta", 0.6069, 0.6653, 0.9203], ["O", 0.9923, 0.5491, 0.5484], ["N", 0.7023, 0.1018, 0.6876], ["N", 0.9999, 0.2169, 0.559], ["O", 0.6306, 0.7317, 0.7818], ["La", 0.247, 0.0315, 0.8374], ["La", 0.6527, 0.4177, 0.8718], ["O", 0.3424, 0.8957, 0.8839], ["O", 0.8609, 0.8539, 0.9776], ["O", 0.0697, 0.4764, 0.69], ["O", 0.4504, 0.6253, 0.6542], ["O", 0.4673, 0.4153, 0.6262], ["O", 0.0921, 0.1238, 0.8759], ["O", 0.2223, 0.4933, 0.637], ["O", 0.6844, 0.6124, 0.8755], ["O", 0.0538, 0.7652, 0.5559], ["La", 0.3471, 0.5822, 0.5987], ["O", 0.8684, 0.0791, 0.841], ["La", 0.2544, 0.7513, 0.7593], ["O", 0.1432, 0.1303, 0.9768], ["O", 0.5132, 0.7618, 0.8662], ["O", 0.314, 0.9161, 0.72], ["O", 0.0905, 0.8796, 0.7503], ["O", 0.1797, 0.9299, 0.6522], ["La", 0.5283, 0.9323, 0.9067], ["O", 0.8652, 0.4254, 0.8898], ["O", 0.6227, 0.1023, 0.4781], ["O", 0.4315, 0.7244, 0.728], ["La", 0.8942, 0.8994, 0.5493], ["N", 0.6921, 0.0061, 0.9418], ["O", 0.876, 0.5965, 0.6468], ["O", 0.5856, 0.3371, 0.696], ["O", 0.1799, 0.2281, 0.7061], ["O", 0.0655, 0.6916, 0.9516], ["O", 0.718, 0.7886, 0.5016], ["O", 0.7176, 0.8484, 0.5944], ["O", 0.7636, 0.2498, 0.5971], ["La", 0.731, 0.7733, 0.8369], ["O", 0.6573, 0.959, 0.8517], ["N", 0.8539, 0.9497, 0.7218], ["Ta", 0.5766, 0.7379, 0.5047], ["La", 0.7889, 0.9232, 0.6574], ["Ta", 0.3801, 0.4483, 0.9214], ["La", 0.9928, 0.2811, 0.6975], ["Ta", 0.5779, 0.1886, 0.6806], ["O", 0.0822, 0.1381, 0.4787], ["O", 0.335, 0.1668, 0.8732], ["Ta", 0.0952, 0.6383, 0.5285], ["O", 0.9259, 0.8532, 0.477], ["O", 0.9031, 0.059, 0.5058], ["O", 0.8909, 0.8343, 0.8022], ["N", 0.6031, 0.561, 0.7185], ["O", 0.3352, 0.8942, 0.9782], ["Ta", 0.2274, 0.5087, 0.6943], ["O", 0.2385, 0.7068, 0.8758], ["La", 0.4594, 0.9944, 0.7588], ["O", 0.4948, 0.5527, 0.9091], ["O", 0.5678, 0.6109, 0.4765], ["O", 0.963, 0.334, 0.63], ["O", 0.9717, 0.1266, 0.7381], ["La", 0.0333, 0.7408, 0.8504], ["Ta", 0.9134, 0.4829, 0.8408], ["La", 0.3504, 0.816, 0.6654], ["O", 0.2329, 0.2871, 0.5082], ["O", 0.5605, 0.9806, 0.5591], ["O", 0.359, 0.4561, 0.4707], ["O", 0.2783, 0.0952, 0.7714], ["O", 0.5336, 0.2541, 0.5502], ["O", 0.4946, 0.7633, 0.9451], ["O", 0.3478, 0.8683, 0.8066], ["La", 0.1864, 0.1305, 0.5543], ["O", 0.8838, 0.6281, 0.8268], ["O", 0.6948, 0.8031, 0.9115], ["La", 0.7632, 0.2128, 0.936], ["O", 0.2403, 0.7675, 0.5036], ["La", 0.1537, 0.038, 0.7174], ["O", 0.5192, 0.8827, 0.6394], ["La", 0.3205, 0.2761, 0.743], ["Ta", 0.6658, 0.1041, 0.8318], ["Ta", 0.8997, 0.1948, 0.6066], ["O", 0.9872, 0.3525, 0.4818], ["La", 0.2469, 0.7458, 0.9425], ["O", 0.7832, 0.431, 0.8147], ["La", 0.9966, 0.556, 0.7494], ["O", 0.2623, 0.4143, 0.889], ["N", 0.7159, 0.1144, 0.7786], ["O", 0.0824, 0.9266, 0.8458], ["La", 0.6785, 0.1369, 0.5488], ["N", 0.4704, 0.8499, 0.4886], ["O", 0.1073, 0.9652, 0.5726], ["O", 0.2052, 0.7318, 0.615], ["O", 0.6604, 0.514, 0.6463]]}, "structure_after_r2scan": {"lattice_angstrom": [[12.219, 0.0, 0.0], [0.0, 12.219, 0.0], [0.0, 0.0, 33.974]], "sites_fractional": [["In", 0.9859, 0.9888, 0.4561], ["In", 0.2094, 0.2214, 0.4492], ["In", 0.0042, 0.4818, 0.446], ["In", 0.2195, 0.73, 0.4443], ["In", 0.5086, 0.9958, 0.4584], ["In", 0.7207, 0.2091, 0.4502], ["In", 0.4861, 0.5047, 0.4383], ["In", 0.7946, 0.7794, 0.4488], ["As", 0.1331, 0.3697, 0.4001], ["As", 0.3703, 0.1146, 0.4118], ["As", 0.1157, 0.8806, 0.4053], ["As", 0.369, 0.6409, 0.3984], ["As", 0.62, 0.364, 0.4074], ["As", 0.8739, 0.12, 0.4051], ["As", 0.6346, 0.8788, 0.4069], ["As", 0.8699, 0.6132, 0.4072], ["In", 0.9959, 0.2471, 0.3594], ["In", 0.2502, 0.9983, 0.3607], ["In", 0.9958, 0.7452, 0.3609], ["In", 0.2525, 0.5014, 0.3572], ["In", 0.4906, 0.2419, 0.3616], ["In", 0.7508, 0.0013, 0.3588], ["In", 0.5104, 0.7612, 0.359], ["In", 0.7435, 0.4935, 0.3604], ["As", 0.125, 0.125, 0.3147], ["As", 0.375, 0.375, 0.3147], ["As", 0.125, 0.625, 0.3147], ["As", 0.375, 0.875, 0.3147], ["As", 0.625, 0.125, 0.3147], ["As", 0.875, 0.375, 0.3147], ["As", 0.625, 0.625, 0.3147], ["As", 0.875, 0.875, 0.3147], ["In", 0.0, 0.0, 0.2697], ["In", 0.25, 0.25, 0.2697], ["In", 0.0, 0.5, 0.2697], ["In", 0.25, 0.75, 0.2697], ["In", 0.5, 0.0, 0.2697], ["In", 0.75, 0.25, 0.2697], ["In", 0.5, 0.5, 0.2697], ["In", 0.75, 0.75, 0.2697], ["As", 0.125, 0.375, 0.2248], ["As", 0.375, 0.125, 0.2248], ["As", 0.125, 0.875, 0.2248], ["As", 0.375, 0.625, 0.2248], ["As", 0.625, 0.375, 0.2248], ["As", 0.875, 0.125, 0.2248], ["As", 0.625, 0.875, 0.2248], ["As", 0.875, 0.625, 0.2248], ["In", 0.0, 0.25, 0.1798], ["In", 0.25, 0.0, 0.1798], ["In", 0.0, 0.75, 0.1798], ["In", 0.25, 0.5, 0.1798], ["In", 0.5, 0.25, 0.1798], ["In", 0.75, 0.0, 0.1798], ["In", 0.5, 0.75, 0.1798], ["In", 0.75, 0.5, 0.1798], ["As", 0.125, 0.125, 0.1349], ["As", 0.375, 0.375, 0.1349], ["As", 0.125, 0.625, 0.1349], ["As", 0.375, 0.875, 0.1349], ["As", 0.625, 0.125, 0.1349], ["As", 0.875, 0.375, 0.1349], ["As", 0.625, 0.625, 0.1349], ["As", 0.875, 0.875, 0.1349], ["In", 0.9909, 0.0063, 0.0889], ["In", 0.2551, 0.2458, 0.0917], ["In", 0.9948, 0.5064, 0.0902], ["In", 0.2488, 0.7491, 0.0892], ["In", 0.4965, 0.0039, 0.0917], ["In", 0.7511, 0.2517, 0.0877], ["In", 0.4929, 0.512, 0.0889], ["In", 0.7555, 0.742, 0.0882], ["As", 0.1322, 0.3782, 0.0512], ["As", 0.3815, 0.1312, 0.045], ["As", 0.1168, 0.8764, 0.0466], ["As", 0.3616, 0.6227, 0.0402], ["As", 0.6238, 0.3871, 0.0468], ["As", 0.8768, 0.131, 0.0399], ["As", 0.6205, 0.8781, 0.0478], ["As", 0.8622, 0.6033, 0.0403], ["In", 0.0299, 0.2583, 0.9993], ["In", 0.2383, 0.014, 0.0064], ["In", 0.9881, 0.7458, 0.0058], ["In", 0.2604, 0.4461, 0.9944], ["In", 0.5013, 0.2688, 0.0], ["In", 0.7044, 0.0315, 0.0049], ["In", 0.4653, 0.7905, 0.0061], ["In", 0.7475, 0.4484, 0.987], ["O", 0.4644, 0.1483, 0.7085], ["La", 0.7016, 0.3858, 0.7559], ["O", 0.3401, 0.325, 0.8067], ["O", 0.7147, 0.7279, 0.6884], ["O", 0.032, 0.4359, 0.8022], ["O", 0.5345, 0.1956, 0.6228], ["N", 0.519, 0.1255, 0.8198], ["O", 0.2164, 0.4698, 0.747], ["O", 0.235, 0.664, 0.6979], ["O", 0.9268, 0.7175, 0.7252], ["Ta", 0.4568, 0.3013, 0.5896], ["La", 0.221, 0.4985, 0.8209], ["Ta", 0.9432, 0.8535, 0.7481], ["O", 0.8431, 0.0605, 0.5839], ["Ta", 0.8294, 0.9085, 0.9309], ["O", 0.3466, 0.6561, 0.8156], ["Ta", 0.7721, 0.5838, 0.6787], ["Ta", 0.5625, 0.8681, 0.5871], ["Ta", 0.8219, 0.1143, 0.7319], ["O", 0.9498, 0.1403, 0.6544], ["O", 0.5689, 0.3521, 0.8125], ["O", 0.8974, 0.3541, 0.9731], ["O", 0.913, 0.8705, 0.8821], ["Ta", 0.5909, 0.7259, 0.7313], ["La", 0.0331, 0.507, 0.614], ["O", 0.6845, 0.3676, 0.9382], ["O", 0.3191, 0.2395, 0.5877], ["O", 0.1216, 0.6608, 0.7921], ["O", 0.6983, 0.2131, 0.8702], ["O", 0.3834, 0.4456, 0.6967], ["O", 0.4884, 0.3447, 0.8858], ["O", 0.1277, 0.3735, 0.9565], ["O", 0.6307, 0.1737, 0.9832], ["Ta", 0.5291, 0.5011, 0.6749], ["O", 0.7993, 0.246, 0.5033], ["O", 0.8363, 0.4985, 0.7194], ["La", 0.2146, 0.2326, 0.9182], ["O", 0.3087, 0.5583, 0.9475], ["O", 0.7087, 0.602, 0.9592], ["O", 0.5938, 0.8816, 0.7188], ["Ta", 0.1264, 0.8557, 0.6068], ["Ta", 0.9542, 0.2115, 0.5059], ["O", 0.9781, 0.873, 0.6159], ["O", 0.8218, 0.2726, 0.7217], ["O", 0.9264, 0.0417, 0.9237], ["N", 0.2073, 0.5468, 0.5438], ["Ta", 0.3254, 0.8853, 0.5272], ["O", 0.4001, 0.4332, 0.5523], ["O", 0.096, 0.6209, 0.4684], ["O", 0.0592, 0.5491, 0.8707], ["Ta", 0.378, 0.7798, 0.8491], ["O", 0.386, 0.8525, 0.577], ["O", 0.5426, 0.717, 0.5596], ["Ta", 0.4545, 0.2642, 0.8372], ["Ta", 0.9841, 0.0273, 0.8699], ["N", 0.3819, 0.3451, 0.9632], ["La", 0.004, 0.4993, 0.9349], ["Ta", 0.2869, 0.4324, 0.517], ["O", 0.3118, 0.028, 0.5112], ["Ta", 0.6256, 0.6656, 0.9207], ["O", 0.9807, 0.5597, 0.5422], ["N", 0.6999, 0.1049, 0.6876], ["N", 0.007, 0.2138, 0.5576], ["O", 0.6349, 0.7336, 0.7825], ["La", 0.2623, 0.0423, 0.8338], ["La", 0.6698, 0.4201, 0.8706], ["O", 0.3692, 0.9192, 0.8802], ["O", 0.8785, 0.8494, 0.9771], ["O", 0.0808, 0.4818, 0.6869], ["O", 0.4593, 0.6295, 0.6537], ["O", 0.4761, 0.4257, 0.6225], ["O", 0.0978, 0.135, 0.8761], ["O", 0.2344, 0.4983, 0.6348], ["O", 0.6967, 0.6147, 0.8743], ["O", 0.0567, 0.7673, 0.5559], ["La", 0.3594, 0.5881, 0.596], ["O", 0.872, 0.0839, 0.8427], ["La", 0.2646, 0.7585, 0.7589], ["O", 0.1527, 0.1395, 0.9764], ["O", 0.521, 0.761, 0.8689], ["O", 0.3236, 0.9183, 0.7178], ["O", 0.0952, 0.8842, 0.7474], ["O", 0.1918, 0.9313, 0.6494], ["La", 0.5469, 0.9319, 0.9062], ["O", 0.8809, 0.4262, 0.8878], ["O", 0.6214, 0.1028, 0.4803], ["O", 0.4394, 0.7278, 0.7294], ["La", 0.882, 0.8944, 0.5542], ["N", 0.7114, 0.0053, 0.9426], ["O", 0.889, 0.5976, 0.645], ["O", 0.5891, 0.3406, 0.6947], ["O", 0.184, 0.2292, 0.7034], ["O", 0.0734, 0.6774, 0.9582], ["O", 0.7041, 0.7926, 0.5022], ["O", 0.7141, 0.8508, 0.5937], ["O", 0.7703, 0.258, 0.6004], ["La", 0.7437, 0.7748, 0.8357], ["O", 0.6675, 0.961, 0.8494], ["N", 0.8518, 0.9518, 0.7203], ["Ta", 0.5638, 0.7387, 0.5059], ["La", 0.7361, 0.9149, 0.6661], ["Ta", 0.3987, 0.4451, 0.919], ["La", 0.0005, 0.2896, 0.6949], ["Ta", 0.5807, 0.1955, 0.6765], ["O", 0.0865, 0.133, 0.4783], ["O", 0.3433, 0.1805, 0.8711], ["Ta", 0.0918, 0.644, 0.5256], ["O", 0.9238, 0.8414, 0.4791], ["O", 0.9069, 0.0539, 0.5057], ["O", 0.9019, 0.8398, 0.8004], ["N", 0.6095, 0.5597, 0.7188], ["O", 0.3347, 0.8852, 0.9803], ["Ta", 0.2378, 0.5145, 0.6914], ["O", 0.2464, 0.738, 0.8781], ["La", 0.4695, 0.9977, 0.7536], ["O", 0.5173, 0.5491, 0.9134], ["O", 0.5546, 0.6096, 0.4791], ["O", 0.9765, 0.3402, 0.6265], ["O", 0.9797, 0.1297, 0.7374], ["La", 0.0475, 0.749, 0.8464], ["Ta", 0.9274, 0.4874, 0.8387], ["La", 0.3577, 0.8173, 0.6638], ["O", 0.2344, 0.29, 0.5064], ["O", 0.5649, 0.9942, 0.5593], ["O", 0.3428, 0.4752, 0.4698], ["O", 0.2892, 0.0987, 0.7679], ["O", 0.5392, 0.2718, 0.5462], ["O", 0.5204, 0.7663, 0.9482], ["O", 0.3613, 0.877, 0.8047], ["La", 0.1952, 0.1383, 0.5524], ["O", 0.8955, 0.6336, 0.8269], ["O", 0.7155, 0.8034, 0.9104], ["La", 0.7739, 0.2058, 0.9343], ["O", 0.2329, 0.775, 0.5045], ["La", 0.1602, 0.0396, 0.7127], ["O", 0.5317, 0.8953, 0.6392], ["La", 0.3267, 0.2792, 0.739], ["Ta", 0.6784, 0.1063, 0.8297], ["Ta", 0.9065, 0.1981, 0.6058], ["O", 0.9934, 0.3475, 0.4812], ["La", 0.2502, 0.7363, 0.9452], ["O", 0.7976, 0.4341, 0.8134], ["La", 0.0108, 0.5613, 0.746], ["O", 0.2801, 0.417, 0.8858], ["N", 0.7312, 0.1236, 0.7774], ["O", 0.095, 0.9382, 0.8433], ["La", 0.6807, 0.1498, 0.5514], ["N", 0.4559, 0.8524, 0.4935], ["O", 0.1704, 0.9506, 0.5656], ["O", 0.2172, 0.7296, 0.6146], ["O", 0.6715, 0.5108, 0.6463]]}, "definitions": "The barrier for holes is the channel's valence edge less the insulator's, and that for electrons is the insulator's conduction edge less the channel's. By our own rule, the glass's valence edge passes over one filled level for every 20 anions, which in oxides usually puts it 0.2 to 0.7 eV under the highest, and with nitrogen can put it further. Its conduction edge passes over up to as many empty levels that are spread over fewer than ten atoms.", "run_times": ["r²SCAN and HSE06 on the channel's crystal in our DFT code (8 atoms): 52 s on 16 vCPUs (AMD EPYC).", "melt, quench and vibrations of the glass with PET-MAD, 6 runs (93 atoms): 976 to 1,586 s each on 4 vCPUs (Intel Xeon).", "r²SCAN relaxation of the glass in our DFT code, 6 runs (93 atoms): 315 to 918 s each on 16 vCPUs (Intel Xeon).", "levels of the glass in our DFT code, once with HSE06 and twice with dielectric-dependent PBE0, 6 runs (93 atoms): 209 to 682 s each on 16 vCPUs (AMD EPYC, Intel Xeon).", "melt and quench of the insulator on the channel with PET-MAD, 10 runs (239 atoms): 629 to 1,453 s each on 16 vCPUs (AMD EPYC, Intel Xeon).", "r²SCAN relaxation of the stack in our DFT code, 10 runs (239 atoms): 342 to 2,094 s each on 16 vCPUs (AMD EPYC, Intel Xeon)."]}